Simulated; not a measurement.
{"material": "Y on GaP(001)", "family": "semiconductors under one contact", "design": {"semiconductor": "GaP", "face": "(001)", "contact": "Y"}, "name": "Y on GaP(001)", "semiconductor": "GaP", "semiconductor_face": "(001)", "contact": "Y", "contact_structure": "hcp", "contact_space_group": "P6_3/mmc", "spin": "none, so any magnetic order is left out", "terminating_element": null, "segregated_element": null, "method": "Periodic cells of alternating semiconductor and contact, each with two interfaces and its own orientation of the contact, which takes the strain. The learned potential PET-MAD chose each cell's endings and arrangement. Our DFT code then relaxed all but the semiconductor's middle in r²SCAN (PAW, 480 eV). A barrier joins r²SCAN's Fermi level to the bulk's HSE06 band edges through the electrostatic potential in that middle, with spin–orbit coupling in the valence edge. It and the interface energy are means of the cell's two interfaces. The interface energy is against the bulk semiconductor and the strained contact, whose strain energy is the learned potential's, at the chemical potentials given, which are in the middle of any range that is left free, and against the pure element for any added atoms. That with no reservoir has each cell at the potentials that favour it least, of those that the two crystals allow. A relaxation has settled once its forces are under 0.12 eV/Å and the next step promises under 0.03 eV, or once they are under 0.35 eV/Å and two steps have gained under 0.03 eV.", "check_against_measurements": {"summary": "The calculated electron barriers were compared with 84 published values, for cleanly laid metals and a few silicides on 16 semiconductors, and their difference between two semiconductors under one contact was 0.42 eV off (root mean square), or 0.38 eV without two partly finished cases. Diamond, SiC, GaN and ZnO were then set aside, as their barriers had been 0.6 to 1.2 eV off in separate checks of changing the contact, and on the other eleven it was 0.30 eV off, against 0.58 eV for predicting none, with barriers that were 0.16 eV too low on average, and nearly 0.4 eV on ZnS, ZnTe and CdTe. The difference between two contacts on one III–V crystal was worse than predicting none, and so was that between two nitrides or other such compounds on Si or Ge. On Ge, counting a later comparison, six of the seven contacts that were calculated under 0.35 eV measure 0.49 to 0.60. The ordered alloys, InAs, GaSb, AlSb, AlP, BP, BAs, BeTe, CdSe, the polar faces of CdS, compound contacts on any of these but Si and Ge, hole barriers, interface energies and the effect of changing the face are unchecked.", "properties": {"electron barrier": {"bar": "missed, with an error in a change of 0.42 eV, against a bar of 0.40 and 1.50 for predicting no change, once two partly finished cases are counted", "least_change_taken_as_resolved": "0.45 eV"}}, "failed": {"a barrier's change between two contacts on one III–V crystal": "an error in a change of 0.22 eV, against a bar of 0.40 and 0.17 for predicting no change", "a barrier's change between two nitrides or other such compounds on Si or Ge": "an error in a change of 0.36 eV, against a bar of 0.40 and 0.26 for predicting no change"}}, "notes": ["every interface is clean and at 0 K; the search lets the outer 3 to 4 Å of each crystal mix, which for a reactive metal can take up most or all of the contact, as that may be only 11 Å thick", "the search is short and can miss the lowest arrangement, and the barriers have no image lowering or band bending", "the k-mesh is shifted to leave out the zone's centre, so states at a band's very edge aren't sampled; a negative barrier means that the Fermi level lies in the band, and its size is rough", "VASP supplied the band edges' small steps from the k-mesh to the true extrema, and the spin–orbit shift"], "caution": "Some of these results are doubtful; see the notes after them.", "electron_barrier_eV": 0.79, "hole_barrier_eV": 1.44, "hse06_band_gap_eV": 2.23, "interface_energy_J_per_m2": -3.4, "interface_energy_with_no_reservoir_J_per_m2": -3.05, "values_are": "means over the cells", "cells_without_a_result": 0, "barrier_standard_error_eV": 0.32, "barrier_standard_error_is": "from the difference between a cell's two interfaces", "chemical_potentials_against_the_elements_eV": {"Ga": -0.53, "P": -0.53, "Y": 0.0}, "cells": [{"contact_face": "(10-10)", "contact_strains_percent": [-1.4, -4.3], "area_angstrom2": 59.4, "formula": "Ga32P37Y27", "electron_barrier_eV": 0.79, "hole_barrier_eV": 1.44, "interface_energy_J_per_m2": -3.4, "rough_electron_barriers_at_the_semiconductors_upper_and_lower_faces_from_the_field_in_its_middle_eV": [1.11, 0.47], "depth_of_the_deepest_atom_whose_bonding_differs_from_the_bulks_angstrom": 3.9, "k_mesh": [6, 4, 1], "largest_force_eV_per_angstrom": 0.069, "relaxation_settled": true, "thickest_mixed_layer_angstrom": 5.8, "contact_atoms": 27, "contact_atoms_over_3.6_angstrom_from_the_semiconductors": 4, "structure_from_the_learned_potential": {"lattice_angstrom": [[3.854, 3.854, 0.0], [-7.707, 7.707, 0.0], [1.238, 1.557, 36.717]], "species": ["Y", "Y", "Y", "Y", "Y", "P", "P", "Y", "Ga", "P", "P", "Y", "Y", "Y", "Ga", "Ga", "P", "Y", "Y", "P", "Ga", "P", "P", "Ga", "Ga", "Ga", "Ga", "P", "P", "P", "P", "Ga", "Ga", "Ga", "Ga", "P", "P", "P", "P", "Ga", "Ga", "Ga", "Ga", "P", "P", "P", "P", "Ga", "Ga", "Ga", "Ga", "P", "P", "P", "P", "Ga", "Ga", "Ga", "Ga", "P", "P", "P", "P", "Ga", "Ga", "Ga", "Ga", "P", "P", "P", "P", "Ga", "Ga", "Ga", "Y", "Y", "P", "Y", "Ga", "P", "Y", "Y", "P", "P", "Y", "Y", "Y", "Y", "P", "Y", "Y", "Y", "Y", "Y", "Y", "Y"], "cartesian_positions_angstrom": [[-0.037, 1.626, -14.974], [-2.551, 4.256, -14.947], [-5.227, 6.586, -14.732], [0.714, 4.852, -13.741], [-4.652, 9.706, -13.362], [-6.866, 7.972, -12.78], [-3.746, 5.329, -12.718], [-1.784, 7.233, -12.569], [0.433, 2.57, -12.003], [0.238, 5.696, -11.149], [-3.521, 8.764, -10.877], [-5.365, 6.736, -10.935], [-1.993, 4.031, -10.864], [2.624, 4.221, -10.605], [-2.805, 6.691, -9.46], [0.184, 2.536, -9.249], [-6.851, 7.959, -8.553], [-0.051, 5.917, -8.448], [-4.369, 9.322, -8.296], [1.637, 3.814, -7.729], [-5.006, 6.412, -7.962], [-2.004, 3.982, -7.694], [-1.892, 7.994, -7.471], [3.662, 3.939, -6.255], [-0.164, 3.79, -6.155], [-3.748, 3.93, -6.081], [-3.87, 7.638, -6.058], [0.0, 1.927, -4.769], [0.0, 5.781, -4.769], [-3.854, 5.781, -4.769], [-3.854, 9.634, -4.769], [-1.927, 9.634, -3.406], [1.927, 1.927, -3.406], [-1.927, 1.927, -3.406], [-1.927, 5.781, -3.406], [-5.781, 7.708, -2.044], [1.927, 3.854, -2.044], [-1.927, 3.854, -2.044], [-1.927, 7.708, -2.044], [-3.854, 3.854, -0.681], [-3.854, 7.708, -0.681], [3.854, 3.854, -0.681], [0.0, 3.854, -0.681], [-3.854, 5.781, 0.681], [-3.854, 9.634, 0.681], [0.0, 1.927, 0.681], [0.0, 5.781, 0.681], [-1.927, 1.927, 2.044], [-1.927, 5.781, 2.044], [-5.781, 5.781, 2.044], [-5.781, 9.634, 2.044], [-1.927, 3.854, 3.406], [-1.927, 7.708, 3.406], [-5.781, 7.708, 3.406], [1.927, 3.854, 3.406], [3.854, 3.854, 4.769], [0.0, 3.854, 4.769], [0.0, 7.708, 4.769], [-3.854, 7.708, 4.769], [-0.02, 1.931, 6.155], [0.018, 5.776, 6.113], [-3.854, 5.778, 6.142], [-3.868, 9.634, 6.126], [-1.89, 5.73, 7.469], [-1.956, 9.539, 7.471], [1.915, 1.98, 7.481], [-1.945, 1.979, 7.53], [-1.867, 7.622, 8.913], [-5.796, 7.648, 8.837], [-1.92, 3.885, 8.917], [1.839, 3.942, 8.955], [-3.756, 6.863, 10.079], [-3.801, 4.259, 10.346], [-0.002, 0.573, 10.259], [-5.243, 9.611, 10.676], [-0.222, 4.488, 10.989], [-3.666, 8.008, 12.262], [-5.616, 6.09, 12.385], [-2.978, 3.278, 12.73], [1.351, 3.095, 12.76], [-0.684, 1.274, 12.996], [-2.123, 6.475, 13.98], [-4.231, 4.734, 14.267], [-6.834, 7.33, 14.556], [-4.906, 9.248, 14.518], [0.308, 4.135, 14.977], [-2.885, 3.437, 16.288], [-5.486, 5.917, 16.439], [-1.297, 5.702, 16.519], [-0.353, 0.883, 16.685], [-2.65, 6.964, 18.553], [-5.127, 9.46, 18.561], [0.05, 4.333, 18.558], [-5.854, 6.231, 19.994], [-0.64, 1.153, 19.983], [-3.238, 3.797, 19.882]]}, "structure_relaxed_in_r2scan": {"lattice_angstrom": [[3.854, 3.854, 0.0], [-7.707, 7.707, 0.0], [1.252, 1.409, 36.737]], "species": ["Y", "Y", "Y", "Y", "Y", "P", "P", "Y", "Ga", "P", "P", "Y", "Y", "Y", "Ga", "Ga", "P", "Y", "Y", "P", "Ga", "P", "P", "Ga", "Ga", "Ga", "Ga", "P", "P", "P", "P", "Ga", "Ga", "Ga", "Ga", "P", "P", "P", "P", "Ga", "Ga", "Ga", "Ga", "P", "P", "P", "P", "Ga", "Ga", "Ga", "Ga", "P", "P", "P", "P", "Ga", "Ga", "Ga", "Ga", "P", "P", "P", "P", "Ga", "Ga", "Ga", "Ga", "P", "P", "P", "P", "Ga", "Ga", "Ga", "Y", "Y", "P", "Y", "Ga", "P", "Y", "Y", "P", "P", "Y", "Y", "Y", "Y", "P", "Y", "Y", "Y", "Y", "Y", "Y", "Y"], "cartesian_positions_angstrom": [[0.096, 1.667, -15.085], [-2.429, 4.359, -14.931], [-5.199, 6.572, -14.786], [0.905, 4.952, -13.666], [-4.637, 9.715, -13.338], [-6.922, 8.02, -12.797], [-3.727, 5.421, -12.706], [-1.753, 7.311, -12.63], [0.32, 2.597, -12.128], [0.241, 5.809, -11.14], [-3.493, 8.803, -10.853], [-5.394, 6.832, -10.934], [-2.002, 4.132, -10.832], [2.542, 4.212, -10.527], [-2.77, 6.766, -9.451], [-0.009, 2.577, -9.218], [-6.827, 7.986, -8.546], [-0.012, 5.908, -8.447], [-4.345, 9.348, -8.29], [1.618, 3.778, -7.783], [-4.975, 6.419, -7.987], [-2.034, 4.022, -7.696], [-1.868, 8.034, -7.486], [3.643, 3.94, -6.273], [-0.168, 3.784, -6.19], [-3.76, 3.922, -6.075], [-3.828, 7.645, -6.064], [0.0, 1.927, -4.769], [0.0, 5.781, -4.769], [-3.854, 5.781, -4.769], [-3.854, 9.634, -4.769], [-1.927, 9.634, -3.406], [1.927, 1.927, -3.406], [-1.927, 1.927, -3.406], [-1.927, 5.781, -3.406], [-5.781, 7.708, -2.044], [1.927, 3.854, -2.044], [-1.927, 3.854, -2.044], [-1.927, 7.708, -2.044], [-3.854, 3.854, -0.681], [-3.854, 7.708, -0.681], [3.854, 3.854, -0.681], [0.0, 3.854, -0.681], [-3.854, 5.781, 0.681], [-3.854, 9.634, 0.681], [0.0, 1.927, 0.681], [0.0, 5.781, 0.681], [-1.927, 1.927, 2.044], [-1.927, 5.781, 2.044], [-5.781, 5.781, 2.044], [-5.781, 9.634, 2.044], [-1.927, 3.854, 3.406], [-1.927, 7.708, 3.406], [-5.781, 7.708, 3.406], [1.927, 3.854, 3.406], [3.854, 3.854, 4.769], [0.0, 3.854, 4.769], [0.0, 7.708, 4.769], [-3.854, 7.708, 4.769], [-0.01, 1.932, 6.152], [0.027, 5.777, 6.112], [-3.85, 5.779, 6.137], [-3.855, 9.639, 6.115], [-1.885, 5.74, 7.473], [-1.95, 9.542, 7.484], [1.939, 1.981, 7.478], [-1.932, 1.982, 7.54], [-1.858, 7.629, 8.903], [-5.749, 7.658, 8.805], [-1.913, 3.893, 8.904], [1.881, 3.925, 8.936], [-3.753, 6.868, 10.081], [-3.795, 4.263, 10.35], [0.039, 0.45, 10.244], [-5.287, 9.59, 10.696], [-0.19, 4.544, 10.961], [-3.73, 8.002, 12.264], [-5.691, 6.093, 12.423], [-3.089, 3.221, 12.766], [1.289, 3.122, 12.73], [-0.699, 1.266, 12.938], [-2.254, 6.546, 14.096], [-4.299, 4.74, 14.284], [-6.935, 7.345, 14.567], [-5.011, 9.268, 14.522], [0.228, 4.169, 14.898], [-2.967, 3.439, 16.282], [-5.568, 5.948, 16.458], [-1.301, 5.623, 16.527], [-0.386, 0.913, 16.716], [-2.588, 6.91, 18.556], [-5.068, 9.36, 18.504], [0.137, 4.313, 18.542], [-5.866, 6.137, 20.042], [-0.539, 1.097, 20.014], [-3.139, 3.784, 19.992]]}}], "notes_on_the_results": {"notes": ["in cell 1 the two interfaces together are rich in the semiconductor's anions, as the search could choose among a face's endings and add atoms; a real contact with fewer to draw on could have another barrier", "in its cell the two crystals have mixed, so the interface isn't abrupt: the barrier there is that of the mixed layer found, and not of the contact's own crystal and face, and the interface energy includes the heat of that reaction, as far as this thin cell and short search let it go", "the search could add or remove atoms at the chemical potentials given, as if from a reservoir, and the interface energy includes what that gained; had the two crystals been their only source, with pure elements left over, the same cells would give −3.05 J/m², or less if those elements reacted in turn"]}, "run_times": ["structure search with the learned potential PET-MAD, 2 runs (96 to 137 atoms): 428 to 633 s each on 16 vCPUs (AMD EPYC).", "r²SCAN relaxation in our DFT code (96 atoms): 137 s on 16 vCPUs (AMD EPYC).", "r²SCAN single point in our DFT code (96 atoms): 567 s on 16 vCPUs (AMD EPYC)."]}